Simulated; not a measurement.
{"formula": "C21H15NS", "space_group": "P-1", "property": "spin–orbit splittings at the band edges", "method": {"name": "r²SCAN with spin–orbit coupling", "program": "dft", "known_error": "In our tests on 11 semiconductors with no atom heavier than tellurium, r²SCAN's split-off energies were typically 5% under the measured ones (in Carrier and Wei, arXiv:cond-mat/0403409), while its gaps are usually too narrow, and its spin splittings have had only one test against measurement (Sakano et al., arXiv:1205.3005)."}, "notes": ["The bands, and so the gap, were made self-consistent with spin–orbit coupling, with no atom moved.", "The crystal has an inversion, which with time reversal keeps every level twofold, so no band's spins are split.", "Coordinates of k are in the reciprocal axes of the conventional cell.", "The remaining notes are on the crystal's structure and ground state.", "In a crystal of molecules, the gap in r²SCAN+rVV10 was typically 35 to 45% narrower than by G₀W₀ in our tests."], "values": {"r²SCAN_gap_without_the_coupling_eV": 2.26, "r²SCAN_gap_with_the_coupling_eV": 2.26, "valence_top_at": "near k = (−0.06, 0.04, 0.06)", "conduction_bottom_at": "zone-boundary point k = (0.5, 0, 0)", "valence_spin_splitting_meV": 0, "valence_spin_splitting_coefficient_α_eV_Å": 0, "conduction_spin_splitting_meV": 0, "conduction_spin_splitting_coefficient_α_eV_Å": 0}, "structure": {"cell": {"a": 6.099, "b": 11.811, "c": 11.62, "alpha": 109.08, "beta": 96.61, "gamma": 104.21}, "sites": [["C", "2i", 0.001, 0.1743, 0.184], ["C", "2i", 0.019, 0.7888, 0.4669], ["C", "2i", 0.0285, 0.6666, 0.4403], ["C", "2i", 0.0637, 0.0647, 0.1685], ["C", "2i", 0.0837, 0.4081, 0.2886], ["C", "2i", 0.1246, 0.5957, 0.7866], ["C", "2i", 0.1414, 0.2907, 0.2718], ["C", "2i", 0.14, 0.3268, 0.8989], ["C", "2i", 0.1821, 0.8751, 0.4382], ["C", "2i", 0.2054, 0.6291, 0.3856], ["C", "2i", 0.232, 0.4133, 0.0202], ["C", "2i", 0.2676, 0.0706, 0.2387], ["C", "2i", 0.2409, 0.233, 0.8501], ["C", "2i", 0.2787, 0.6981, 0.8778], ["C", "2i", 0.3575, 0.8382, 0.3836], ["C", "2i", 0.3487, 0.2937, 0.3412], ["C", "2i", 0.3709, 0.7173, 0.3588], ["C", "2i", 0.412, 0.1858, 0.3249], ["C", "2i", 0.4198, 0.4049, 0.0927], ["C", "2i", 0.43, 0.2247, 0.9222], ["C", "2i", 0.4784, 0.6898, 0.9552], ["H", "2i", -0.0095, 0.3315, 0.8423], ["H", "2i", 0.0477, 0.0243, 0.8997], ["H", "2i", 0.0983, 0.4, 0.5364], ["H", "2i", 0.1175, 0.1839, 0.4895], ["H", "2i", 0.1533, 0.5059, 0.7744], ["H", "2i", 0.1736, 0.9701, 0.4581], ["H", "2i", 0.1565, 0.4876, 0.0594], ["H", "2i", 0.1708, 0.1658, 0.7556], ["H", "2i", 0.3142, -0.0149, 0.2254], ["H", "2i", 0.4873, 0.905, 0.3622], ["H", "2i", 0.4588, 0.3837, 0.4084], ["H", "2i", 0.426, 0.8091, 0.6214], ["H", "2i", 0.51, 0.6891, 0.3186], ["H", "2i", 0.4838, 0.47, 0.1883], ["H", "2i", 0.4912, 0.848, 0.1174], ["N", "2i", 0.2358, 0.5119, 0.365], ["S", "2i", 0.2557, 0.848, 0.9149]], "relaxed_in": "r²SCAN+rVV10", "starting_structure": "a measured one from the Crystallography Open Database"}, "ground_state": {"method": "r²SCAN+rVV10", "program": "dft", "energy_above_hull_meV_per_atom": 193, "magnetic_order": "none"}, "notes_on_the_results": {"notes": ["Without the coupling, neither edge is a threefold level that lies clear of the other bands, so no split-off energy is given.", "The remaining notes are on the crystal's structure and ground state.", "Its volume ends 6% smaller than in the measured structure from which it began. The calculation leaves out thermal and zero-point expansion."]}, "run_times": {"this_property": ["r²SCAN single point, 2 runs (76 atoms): 14 s (16 k-points) and 39 s (60 k-points) on 16 vCPUs (Intel Xeon).", "r²SCAN single point with band energies, 2 runs (76 atoms, 16 k-points): 37 s (bands at 67 k-points) and 38 s (bands at 37 k-points) on 16 vCPUs (Intel Xeon).", "r²SCAN+SOC single point with band energies (76 atoms, 16 k-points, with a search for the band edges over many further k-points): 42 s on 16 vCPUs (Intel Xeon).", "Together these used 45 vCPU-minutes."]}}